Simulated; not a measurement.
{"fragment": "Hf(N(CH3)2)4", "formula": "HfC8H24N4", "face": "HfN(100)", "about": "Part of a network of reactions for the thermal atomic layer deposition of HfN on itself. The slab was cut from the crystal at rev-vdW-DF2's lattice (a = 4.529 Å), and is 6.9 Å thick, with its lowest 50% of atoms held and Hf and N outermost. In rev-vdW-DF2 it had the lowest surface energy of 6 endings with the film's own formula, of 6 low-index faces that aren't polar, each in its smallest cell. In rev-vdW-DF2's tests of this slab with Cl, CO and an adatom, a finer k-mesh than the energies' moved an energy of adsorption by up to 0.02 eV (1.1%), a wider cell (where the site was the same) by 0.01 eV (0.6%), and more held layers by 0.07 eV (3.0%), where the percentages are of those energies' mean size. Its low work function can bring the program's warning of density in the vacuum, but 7.5 Å more vacuum moved the energies of NH₃, NH₂ and Br by at most 0.001 eV (0.1% of their binding). Vibrations are taken on a rigid slab, so by the reduced mass the stretch of a bond to one of its N, other than H's, can be a quarter or more too low.", "method": "Plane-wave PAW DFT. rev-vdW-DF2 made the structures and vibrations, from starts that learned potentials proposed, and r²SCAN+rVV10, optB88-vdW and RPBE are single points on those structures. optB88-vdW is close kin to rev-vdW-DF2, so their agreement shows little, and RPBE has no dispersion, so it binds large fragments too weakly. A star marks what is adsorbed. Each fragment is alone in its cell on a clean face, where a film that grows is crowded and rough. Energies are electronic, with no zero-point energy unless they say so. The slab is Hf60N60, with its lowest 60 atoms held, in a cell of 1.54 nm² by 27.5 Å, with a dipole correction. Its k-mesh is 2×2 shifted for structures and 3×3 shifted for energies, which are extrapolated from a Gaussian smearing of 0.2 eV. Each energy had a search for lower electronic states. rev-vdW-DF2's also tested for a magnet, and the other methods have spin only where it found one. Free molecules and solids were relaxed in rev-vdW-DF2 too, in cells and meshes of their own, and each method has one cutoff for them and the slab. Atoms count as bonded within 1.22 times the sum of their covalent radii plus 0.1 Å, and hollows of different stacking aren't told apart. Wavenumbers are with the slab held still, so by the reduced mass the stretch of a bond to one of its atoms is too low, by up to about half where that atom is much the lighter.", "search": "The learned potential PET-MAD relaxed 112 starts, which were made by bringing the free molecule down onto the face, and as that could put its centre on the slab, 72 more that were docked. It then tried 96 changes to the lowest. Another learned potential relaxed 144 more starts. DFT relaxed 4 of the proposed structures.", "known_errors": ["Against 9 binding energies of H, O and small molecules on Ru, Rh and Ir, derived from measurements, the mean absolute error was 0.33 eV (29% of the mean size) in rev-vdW-DF2, 0.49 (43%) in r²SCAN+rVV10, 0.33 (29%) in optB88-vdW and 0.29 (25%) in RPBE. In rev-vdW-DF2, all of them were too strong. RPBE's error is mostly that of NH₃ and two alkanes, which it binds too weakly or not at all. In rev-vdW-DF2, 7 differences between them of over 0.2 eV (0.61 on average) were 25% off, and 100% had the right sign. So rev-vdW-DF2 missed our pass mark (0.2 eV and 25%, with differences under 50% off and 85% right in sign). Trends between faces are barely tested. No measured case had a halogen, a precursor or a large ligand, or was on Mo or a compound.", "In all 26 whole reactions that were checked against tabulated enthalpies (of metal halides, carbonyls and RuO₄), all four methods put the way from the gaseous precursor to the film too far uphill, by a mean 1.6 to 1.9 eV a molecule (47% to 57% of the mean size). Their spread doesn't show this error, and how it's shared among the steps is unknown.", "A random 75 early fragments were searched again, about three times as hard and from another seed. In rev-vdW-DF2 that found a state over 0.1 eV lower (3% of a mean formation energy) in 6 of them, by at most 0.8 eV. The larger ones among them had had about 50 to 65 starts on PET-MAD, where later ones have 112."], "adsorption_energy_eV": {"reaction": "Hf(N(CH3)2)4(g) → Hf(N(CH3)2)4*", "rev-vdW-DF2": -3.17, "r²SCAN+rVV10": -3.81, "optB88-vdW": -3.47, "RPBE": -0.12, "range": "3.69 eV, 140% of their mean size (0.64 eV without RPBE)", "signs": "agree"}, "formation_energy_eV": {"reaction": "Hf(solid) + 8 CH4(g) + 4 NH3(g) → Hf(N(CH3)2)4* + 10 H2(g)", "rev-vdW-DF2": 2.55, "r²SCAN+rVV10": 2.8, "optB88-vdW": 1.9, "RPBE": 7.41, "range": "5.51 eV, 150% of their mean size (0.90 eV without RPBE)", "signs": "agree"}, "desorption": {"about": "Whole, by detailed balance with an ideal gas, assuming that every collision sticks with no barrier, on 15 sites a nm². It may react sooner. The adsorbate's atoms vibrate harmonically on a rigid slab, with imaginary modes and those under 50 cm⁻¹ raised to that, which understates the entropy of what is loosely bound.", "°C": [200, 300, 400], "rev-vdW-DF2_zero_point_change_on_adsorbing_eV": 0.09, "free_energy_of_adsorption_at_10_Pa_eV": {"rev-vdW-DF2": [-1.27, -0.89, -0.5], "r²SCAN+rVV10": [-1.91, -1.53, -1.14], "optB88-vdW": [-1.57, -1.18, -0.8]}, "log10_rate_constant_per_s": {"rev-vdW-DF2": [-9.9, -4.2, -0.2], "r²SCAN+rVV10": [-16.8, -9.8, -5.0], "optB88-vdW": [-13.1, -6.8, -2.4], "range": [6.9, 5.6, 4.8]}, "unbound_at_this_structure_or_too_weakly_bound_for_a_rate_in": ["RPBE"]}, "in_rev-vdW-DF2": {"bonded": "Hf to 4 Hf and 1 N; N to 1 Hf (×3)", "bonds_to_the_slab_Å": {"Hf1–N(s)": [2.38], "Hf1–Hf(s)": [3.1, 3.34, 3.35, 3.73], "N6–Hf(s)": [2.33], "N24–Hf(s)": [2.34], "N33–Hf(s)": [2.34]}, "own_bonds_Å": {"Hf1–N6": 2.26, "C2–N6": 1.48, "N6–C7": 1.47, "Hf1–N15": 2.09, "C11–N15": 1.45, "N15–C16": 1.46, "Hf1–N24": 2.26, "C20–N24": 1.47, "N24–C25": 1.48, "Hf1–N33": 2.19, "C29–N33": 1.47, "N33–C34": 1.47}, "bader_charge_e": -0.62, "bader_charges_e": {"Hf1": 2.11, "C2": 0.29, "N6": -1.21, "C7": 0.31, "C11": 0.36, "N15": -1.16, "C16": 0.33, "C20": 0.31, "N24": -1.21, "C25": 0.3, "C29": 0.28, "N33": -1.2, "C34": 0.28}, "work_function_eV": {"clean": 2.87, "with_it": 2.56}, "d_band_centre_of_the_bonded_atoms_when_clean_eV": 1.44, "largest_move_of_a_slab_atom_Å": 0.17, "wavenumbers_cm-1": "51 52 66 82 84 91 95 111 119 122 146 149 177 184 196 203 205 206 210 231 237 249 256 260 263 286 299 327 337 338 347 380 414 427 434 482 486 504 522 887 889 895 931 1004 1011 1012 1045 1055 1061 1062 1064 1075 1079 1085 1102 1112 1114 1117 1127 1183 1184 1195 1228 1354 1368 1371 1379 1389 1392 1394 1400 1403 1408 1411 1415 1419 1422 1426 1430 1437 1437 1443 1444 1447 1461 1465 1470 2783 2788 2798 2817 2826 2834 2841 2856 2868 2870 2892 2902 2910 2911 2914 2914 2946 2951 2957 2996 3002 3033 3042 3051", "poses_and_their_eV_above_it_on_the_structures_mesh": [["Hf to 4 Hf and 1 N; N to 1 Hf (×3)", 0.0], ["Hf to 4 Hf and 1 N; N to 1 Hf (×3)", 0.02], ["Hf to 4 Hf and 1 N; N to 1 Hf (×3)", 0.12]], "structure_Å": "Hf1 0.00 0.00 2.44; C2 -1.71 -2.59 3.05; H3 -2.60 -2.12 2.60; H4 -1.67 -2.32 4.12; H5 -1.86 -3.69 2.97; N6 -0.48 -2.21 2.33; C7 0.57 -3.09 2.86; H8 1.57 -2.80 2.49; H9 0.58 -3.08 3.97; H10 0.41 -4.15 2.55; C11 -0.86 0.54 5.56; H12 -1.27 -0.26 6.22; H13 -1.71 1.08 5.14; H14 -0.31 1.24 6.22; N15 0.00 -0.01 4.53; C16 1.10 -0.71 5.17; H17 0.74 -1.55 5.81; H18 1.79 -1.15 4.43; H19 1.70 -0.04 5.82; C20 2.98 0.85 2.87; H21 3.13 -0.18 2.49; H22 3.87 1.44 2.56; H23 2.97 0.83 3.97; N24 1.74 1.43 2.34; C25 1.56 2.70 3.07; H26 2.48 3.31 3.01; H27 1.32 2.53 4.14; H28 0.76 3.31 2.63; C29 -3.12 0.54 2.76; H30 -3.26 -0.46 2.33; H31 -3.98 1.17 2.44; H32 -3.18 0.46 3.86; N33 -1.87 1.14 2.29; C34 -1.87 2.54 2.75; H35 -2.81 3.03 2.41; H36 -1.86 2.63 3.85; H37 -1.03 3.09 2.34; Hf(s) -0.80 -2.17 0.02; Hf(s) 1.55 1.74 0.03; Hf(s) 2.34 -1.39 -0.11; Hf(s) -1.60 0.97 -0.03; N(s) 0.36 -0.20 0.09"}, "run_times": ["a search for a fragment's poses with the learned potential PET-MAD (157 atoms): 3,735 s on 16 vCPUs (Intel Xeon).", "relaxations with a learned potential, and not DFT (157 atoms): 43 s on one shared H100.", "rev-vdW-DF2 relaxation of a slab, 5 runs (120 to 157 atoms): 125 to 1,665 s each on 16 vCPUs (AMD EPYC, Intel Xeon).", "a run of the DFT code that needed more memory, 2 runs (120 to 157 atoms): 345 to 502 s each on 16 vCPUs (AMD EPYC, Intel Xeon).", "rev-vdW-DF2 single point on a slab, with a search for lower electronic states, 2 runs (120 to 157 atoms): 608 to 1,102 s each on 32 vCPUs (AMD EPYC, Intel Xeon).", "r²SCAN+rVV10 single point on a slab, with a search for lower electronic states, 2 runs (120 to 157 atoms): 792 to 994 s each on 16 vCPUs (AMD EPYC, Intel Xeon).", "optB88-vdW single point on a slab, with a search for lower electronic states, 2 runs (120 to 157 atoms): 323 to 370 s each on 16 vCPUs (AMD EPYC, Intel Xeon).", "RPBE single point on a slab, with a search for lower electronic states, 2 runs (120 to 157 atoms): 226 to 480 s each on 16 vCPUs (Intel Xeon).", "rev-vdW-DF2 single point on a slab, with a search for lower electronic states (120 atoms): 122 s on 16 vCPUs (AMD EPYC).", "rev-vdW-DF2 force constants of an adsorbate by finite differences in the DFT code, 7 runs (157 atoms): 1,559 to 7,538 s each on 16 vCPUs (AMD EPYC, Intel Xeon)."]}